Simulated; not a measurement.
{"formula": "NaBa2TcH6", "space_group": "Fm-3m", "property": "relaxed structure and formation energy", "method": {"name": "r²SCAN", "program": "dft", "known_error": "On compounds other than oxides and halides in our tests, it missed measured formation enthalpies by 0.06 eV per atom and volumes by 1.6% on average. Its competing phases and elements may have used any of our builds. Put on one zero, their energies agreed within 0.13 meV per atom in nine of ten, but about one magnetic run in fifty ended in another state."}, "notes": ["A learned potential took the relaxation's first steps, and DFT finished it. No distortion of lower symmetry was looked for, except any that an order of spins or orbitals brings, so the crystal may be unstable against one.", "The hull is built from a list of measured and predicted phases of these elements, in the same method. Most of those were relaxed by a learned potential and then loosely by DFT, which in a few left the potential's cell as it was.", "In our tests the cohesive energies of 22 transition metals missed by 0.4 eV per atom on average, and a compound carries its elements' errors in proportion.", "The density takes Tc's mass number as 98.", "The formation energy leaves out zero-point energy, which matters with so much hydrogen.", "The formation energy is relative to bcc Na, bcc Ba, hcp Tc and H₂ molecules.", "Our list of phases has no other structure of this formula, so none was compared.", "Technetium has no stable isotope, so this crystal is radioactive.", "The gap in r²SCAN is typically 20 to 30% too narrow, by our tests."], "structure": {"cell": {"a": 8.166}, "sites": [["Na", "4a", 0, 0, 0], ["Ba", "8c", 0.25, 0.25, 0.25], ["Tc", "4b", 0.5, 0.5, 0.5], ["H", "24e", 0.2766, 0, 0]], "relaxed_in": "r²SCAN", "before_relaxation": {"source": "a calculated one from the Open Quantum Materials Database", "space_group": "Fm-3m", "cell": {"a": 8.124}, "sites": [["Na", "4a", 0, 0, 0], ["Ba", "8c", 0.25, 0.25, 0.25], ["Tc", "4b", 0.5, 0.5, 0.5], ["H", "24e", 0.2754, 0, 0]]}}, "values": {"formation_energy_eV_per_atom": -0.506, "energy_above_hull_meV_per_atom": 0, "cohesive_energy_eV_per_atom": 3.05, "band_gap_eV": 1.27, "gap_is_direct": false, "least_direct_gap_eV": 1.56, "density_g_per_cm3": 4.9, "volume_Å3_per_atom": 13.61, "magnetic_order": "none", "dimensions_of_bonding": 3, "is_polar": false, "nearest_neighbours_Å": {"Tc–H": 1.82, "Na–H": 2.26, "Ba–H": 2.9}, "neighbours": {"Na": "6 H at 2.26 Å [NaH₆ octahedron]", "Ba": "12 H at 2.90 Å [BaH₁₂ cuboctahedron]", "Tc": "6 H at 1.82 Å [TcH₆ octahedron]", "H": "1 Tc at 1.82 Å, 1 Na at 2.26 Å and 4 Ba at 2.90 Å"}, "shortest_distances_of_other_pairs_Å": {"Na–Ba": 3.54, "Ba–Tc": 3.54}, "lowest_mixture_of_other_formulas": [{"formula": "BaH2", "space_group": "Pnma", "share_of_atoms": 0.6, "formation_energy_eV_per_atom": -0.637, "structure_is_from": "the Materials Project"}, {"formula": "Na3TcH8", "space_group": "I-42m", "share_of_atoms": 0.24, "formation_energy_eV_per_atom": -0.283, "structure_is_from": "Alexandria"}, {"formula": "NaH", "space_group": "Fm-3m", "share_of_atoms": 0.08, "formation_energy_eV_per_atom": -0.288, "structure_is_from": "the Materials Project"}, {"formula": "Tc", "share_of_atoms": 0.08}], "energy_above_that_mixture_meV_per_atom": -32}, "notes_on_the_results": {"notes": ["Through its 6 H, Na shares faces with 8 Ba, and corners with 6 Tc. Through its 12 H, Ba shares faces with 4 Na, 6 Ba and 4 Tc, and corners with 12 Ba. Through its 6 H, Tc shares faces with 8 Ba, and corners with 6 Na.", "The relaxed crystal is itself among the listed phases, one from OQMD.", "No moments survive from a start with parallel spins.", "The band gap is indirect, from Γ to X. The least direct gap lies at X."]}, "run_times": {"relaxation_and_ground_state": ["The learned potential PET-MAD, first guess at the structure, which DFT may not use (10 atoms): 14 s on 4 vCPUs (AMD EPYC).", "r²SCAN single point, 2 runs (10 atoms): 6 s (7×7×7 k-mesh) and 9 s (4×4×4 k-mesh, spin-polarised) on 4 vCPUs (Intel Xeon).", "r²SCAN relaxation (10 atoms, 4×4×4 k-mesh, 5 steps): 10 s on 4 vCPUs (Intel Xeon).", "r²SCAN single point with band energies, 3 runs (10 atoms, 4×4×4 k-mesh): from 5 s (bands at 13 k-points) to 17 s (bands at 33 k-points) on 4 vCPUs (Intel Xeon), summing to 27 s.", "Together these used 4.4 vCPU-minutes."]}}